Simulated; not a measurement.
{"formula": "BaHfWN4", "space_group": "P2_1/m", "property": "orbital make-up of the electronic states", "method": {"name": "r²SCAN, with Löwdin's projections of the states", "program": "our DFT code", "known_error": "In our tests on 61 crystals, our DFT code and VASP agreed within 0.05 eV on a centre and 1 point on a share nine times in ten, but another choice of orbitals often changes a share by 10 to 60% of itself, and typically moves a centre by 0.1 eV, or by 0.3 for an early metal's d and 0.7 for a metal's p."}, "notes": ["Our DFT code projects the states on free atoms' orbitals, made orthogonal by Löwdin's method, and our own script averages over energy, so counts and shares are approximate.", "A shell's centre is the mean energy of the middle 80% of its filled states, over all its element's atoms, and its marks are the means around their 10% and 90% points. Its count includes its share of the bonds, so a formally empty shell has one too.", "What a shell has below the lowest energy that is counted, as in the 2s bands of N, O and F, is left out, so its count can be short.", "Energies are from the valence-band top, and states are counted down to −12 eV, or −17 for Ba 5p. A shell may have gaps between its marks, so its centre is a mean and needn't be a level. Weight in a distant band can pull a mark far out, and the centre too.", "The shares of the highest filled and the lowest empty state are means over any states that are degenerate with them. Those within 0.3 eV can differ, since a flatter band nearby can outweigh that state.", "The rest of the states lies in shells that aren't named, such as most elements' outer s, or in no orbital, as between the atoms. Most metals' empty p shells aren't projected on, so their neighbours' counts and shares take in part of that weight.", "The empty d shell of Ba is projected on for the shares, and not for the counts.", "The d shell of Ba is wide enough to take in part of the neighbours' states, so its weight in the filled states can be too high.", "These states are calculated without spin–orbit coupling, which would split Ba 5p, Hf 5d and W 5d.", "The remaining notes are on the crystal's structure and ground state.", "The gap in r²SCAN is typically 20 to 30% too narrow, by our tests."], "structure": {"cell": {"a": 5.732, "b": 5.887, "c": 7.403, "beta": 108.99}, "sites": [["Ba", "2e", 0.2188, 0.25, 0.4399], ["Hf", "2e", 0.3211, 0.25, 0.9681], ["W", "2e", 0.7738, 0.25, 0.8477], ["N", "2e", 0.0061, 0.25, 0.0779], ["N", "2e", 0.975, 0.25, 0.6949], ["N", "4f", 0.4579, 0.5124, 0.1746]], "relaxed_in": "r²SCAN", "starting_structure": "a calculated one from the Alexandria database"}, "values": {"filled_shells": {"Ba 5p": {"electrons_per_atom": 6.0, "centre_eV": -11.94, "lower_mark_eV": -13.2, "upper_mark_eV": -11.0}, "Hf 5d": {"electrons_per_atom": 2.0, "centre_eV": -3.01, "lower_mark_eV": -4.6, "upper_mark_eV": -1.4}, "W 5d": {"electrons_per_atom": 3.6, "centre_eV": -3.77, "lower_mark_eV": -5.3, "upper_mark_eV": -2.2}, "N 2p": {"electrons_per_atom": 4.2, "centre_eV": -2.38, "lower_mark_eV": -4.4, "upper_mark_eV": -0.7}}, "shares_within_0.3_eV_of_the_valence_band_top_percent": {"N 2p": 91, "Hf 5d": 2, "W 5d": 2, "Ba 5d": 1, "the rest": 4}, "shares_within_0.3_eV_of_the_conduction_band_bottom_percent": {"Hf 5d": 35, "W 5d": 30, "N 2p": 13, "Ba 5d": 11, "the rest": 10}, "shares_of_the_highest_filled_state_percent": {"N 2p": 93, "W 5d": 3, "Hf 5d": 1, "Ba 5d": 1, "the rest": 3}, "shares_of_the_lowest_empty_state_percent": {"W 5d": 40, "Hf 5d": 39, "N 2p": 10, "Ba 5d": 7, "the rest": 4}}, "ground_state": {"method": "r²SCAN", "program": "our DFT code", "energy_above_hull_meV_per_atom": 72, "magnetic_order": "none"}, "notes_on_the_results": {"notes": ["The highest energy at which Ba 5p holds most of the states is −11.58 eV, with no empty range between that and the next filled states."]}, "run_times": {"this_property": ["Our DFT code, r²SCAN single point with density of states, 2 runs (14 atoms, 100 k-points, 800-point k-mesh for the density of states): 32 to 33 s each on 16 vCPUs (AMD EPYC).", "Of these, the runs added for the analysis of the shells (methods run: r²SCAN) used 8.5 vCPU-minutes.", "Of these, the runs added for the analysis of the band edges (methods run: r²SCAN) used 8.8 vCPU-minutes.", "A calculation may also rest on runs that weren't added for it."]}}